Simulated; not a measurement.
{"formula": "CoRh5Ir4", "space_group": "P4/mmm", "property": "altermagnetism and spin splitting", "method": {"name": "r²SCAN", "program": "dft", "known_error": "Its classing of a given order agreed with a second analysis for all 137 antiferromagnets in our tests, so it is as sure as the calculated order and structure."}, "notes": ["The values leave out spin–orbit coupling.", "The remaining notes are on the crystal's structure and ground state.", "r²SCAN puts the magnetic metals Cr, Fe and Co too low in energy beside many of their compounds, so one that has been made can seem unstable, most of all where that element is among its competing phases.", "r²SCAN can give a metal moments that are too large, or that the real one lacks, and can choose the wrong order."], "values": {"is_altermagnet": false, "largest_spin_moment_within_a_sphere_μB": 2.19}, "structure": {"cell": {"a": 2.695, "c": 18.845}, "sites": [["Co", "1a", 0, 0, 0], ["Rh", "1d", 0.5, 0.5, 0.5], ["Rh", "2h", 0.5, 0.5, 0.0932], ["Rh", "2h", 0.5, 0.5, 0.2962], ["Ir", "2g", 0, 0, 0.1948], ["Ir", "2g", 0, 0, 0.3983]], "relaxed_in": "r²SCAN", "starting_structure": "a calculated one from the Alexandria database"}, "ground_state": {"method": "r²SCAN", "program": "dft", "energy_above_hull_meV_per_atom": 30, "magnetic_order": "antiferromagnetic"}, "notes_on_the_results": {"notes": ["In the calculated order, spins are parallel out to 18.08 Å, and opposed in all of the Co–Co pairs at 18.85 Å and in none at 18.86 Å. The real crystal's pattern can be another.", "It isn't an altermagnet, since a translation takes one spin's atoms to the other's, which makes the two spins' bands the same at every k-point. None of the orders that were searched is one."]}}